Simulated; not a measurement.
{"formula": "Sr3Ga2HfO8", "space_group": "P-3m1", "property": "refractive index and optical absorption", "method": {"name": "r²SCAN by independent particles, moved to HSE06's gap, without excitons, local fields, phonons or spin–orbit coupling", "program": "dft", "known_error": "In our tests on 54 crystals with direct gaps over 1.2 eV, it missed the refractive index measured below the gap by 3% on average, while Abbe numbers were about a quarter too high, and absorption near the edge was often only half the measured."}, "notes": ["The remaining notes are on the crystal's structure and ground state.", "The gap in r²SCAN is typically 20 to 30% too narrow, by our tests."], "structure": {"cell": {"a": 5.688, "c": 7.153}, "sites": [["Sr", "1a", 0, 0, 0], ["Sr", "2d", "1/3", "2/3", 0.3548], ["Ga", "2d", "1/3", "2/3", 0.7958], ["Hf", "1b", 0, 0, 0.5], ["O", "2d", "1/3", "2/3", 0.0409], ["O", "6i", 0.1667, 0.8333, 0.6732]], "relaxed_in": "r²SCAN", "starting_structure": "a calculated one from the Alexandria database"}, "values": {"refractive_index_at_long_wavelengths": 1.85, "electronic_permittivity": 3.43, "refractive_index_at_589_nm": 1.88, "refractive_index_at_589_nm_by_polarisation": {"across c": 1.86, "along c": 1.93}, "birefringence_at_long_wavelengths": 0.069, "birefringence_at_589_nm": 0.071, "abbe_number": 42, "onset_of_direct_absorption_at_1_per_μm_eV": 5.19, "onset_above_band_gap_eV": 0.06, "onset_of_direct_absorption_at_10_per_μm_eV": 6.18, "direct_absorption_at_589_nm_per_μm": 0, "efficiency_of_an_ideal_solar_cell_0.5_μm_thick_by_direct_absorption_percent": 0.0}, "ground_state": {"method": "r²SCAN", "program": "dft", "energy_above_hull_meV_per_atom": 79, "magnetic_order": "none"}, "notes_on_the_results": {"notes": ["Every transition is moved up by 0.91 eV, which makes the least direct gap 5.16 eV, as in HSE06. The band gap in HSE06 is 5.13 eV, and without phonons nothing is absorbed between the two.", "The transition across r²SCAN's least direct gap, at Γ, is allowed: its Kane energy 2|p|²/m is 3.27 eV, as a mean over polarisations (4.9 across c and 0.00 along c). That is summed over the 2 transitions within about 0.03 eV of the lowest.", "Some polarisation reaches 1 per μm at 5.17 eV, and at 5.84 eV all of them do, a spread of 0.67 eV. By axis, it is first reached at 5.17 eV across c and 5.84 eV along c.", "Up to 12 eV, the mean ε₂, smoothed by 0.1 eV, has a peak of 5.8 at 8.5 eV.", "The onsets share the error of HSE06's gap. In our tests on crystals other than halides to which it gave 4 to 6 eV, HSE06 missed 14 measured band gaps by 0.4 eV on average, nearly always too narrow, and 28 edges of absorption by as much, either way."]}, "run_times": {"this_property": ["HSE06 single point with band energies (14 atoms, 36 k-points, bands at 3 k-points): 19 s on 16 vCPUs (AMD EPYC).", "r²SCAN single point with independent-particle optics (14 atoms, 100 k-points, 128 bands, k·p interpolation between the k-points): 25 s on 4 vCPUs (AMD EPYC).", "r²SCAN single point with independent-particle optics (14 atoms, 100 k-points, 1 k-point for the optics, 45 empty bands): 16 s on 4 vCPUs (AMD EPYC).", "Together these used 7.8 vCPU-minutes."]}}